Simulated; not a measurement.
{"formula": "BiInTe2", "space_group": "R-3m", "property": "surface energy and work function", "of": {"face": "(1 0 -1 4)", "termination": "BiInTe2, with BiInTe2 at 3.20 Å beneath it as cut"}, "method": {"name": "r²SCAN+rVV10 on a slab", "program": "dft", "known_error": "In our r²SCAN tests, work functions were 0.2 eV too low on average and up to 0.7 (37 faces of 16 crystals), and five elements' mean surface energies within 21% of measurement; compounds' are untested."}, "notes": ["The surface stress is rough: in our test on one face of a metal, it went from 0.8 to 1.9 N/m with the mesh and the thickness.", "The cut breaks 4.9 Bi–Te (3.17 Å) and 4.9 In–Te (3.23 Å) bonds per nm², for the two new faces together.", "The slab is bare and stoichiometric. A learned potential (PET-OMat) chose its cut and starting positions, from which r²SCAN+rVV10 relaxed it. A reconstruction may have been missed, and no other thickness was tried.", "The values leave out spin–orbit coupling.", "The remaining notes are on the crystal's structure and ground state.", "The ground state's two gaps alone don't show whether spin–orbit coupling has inverted the bands."], "caution": "Some of these results are doubtful; see the notes after them.", "values": {"surface_energy_J_per_m2": 0.36, "work_function_eV": 4.04, "tensile_surface_stress_averaged_over_directions_N_per_m": 0.0, "outer_atoms_move_out_from_slab_middle_A": {"Te": -0.04, "Bi": -0.23, "In": -0.05}}, "structure": {"cell": {"a": 4.517, "c": 22.269}, "sites": [["Bi", "3a", 0, 0, 0], ["In", "3b", 0, 0, 0.5], ["Te", "6c", 0, 0, 0.252]], "relaxed_in": "r²SCAN+rVV10", "starting_structure": "a calculated one from the Alexandria database", "slab": {"atoms": 20, "thickness_A": 16.0, "surface_cell": {"a": 4.52, "b": 9.07, "gamma": 90.0}}}, "ground_state": {"method": "r²SCAN+rVV10", "program": "dft", "energy_above_hull_meV_per_atom": 44, "magnetic_order": "none"}, "notes_on_the_results": {"notes": ["The atoms of so soft a crystal can stay where the learned potential left them, with forces under the limit, so the outer atoms' moves are unsure."]}, "run_times": {"this_property": ["The learned potential PET-OMat, first guess at the structure, which DFT may not use (4 atoms): 8 s on 4 vCPUs (Intel Xeon).", "The learned potential PET-OMat, screening and relaxations of candidate slabs, 3 runs (at most 112 atoms): from 27 s (1 face) to 2.2 min (13 faces) on 16 vCPUs, summing to 3.2 min.", "r²SCAN+rVV10 relaxation in a fixed cell (20 atoms, 32 k-points, cell with vacuum, 5 steps): 5 s on one H100 GPU.", "r²SCAN+rVV10 relaxation in a fixed cell (16 atoms, 40 k-points, cell with vacuum, 6 steps): 19 s on 16 vCPUs (AMD EPYC).", "r²SCAN+rVV10 single point, 3 runs: from 17 s (16 atoms, 84 k-points, cell with vacuum) to 22 s (8 atoms, 756 k-points) on 16 vCPUs (AMD EPYC), summing to 57 s.", "r²SCAN+rVV10 single point (4 atoms, 1,512 k-points): 42 s on 4 vCPUs (AMD EPYC 9R45).", "r²SCAN+rVV10 single point with band energies (16 atoms, 84 k-points, bands at 22 k-points, cell with vacuum): 53 s on 16 vCPUs (Intel Xeon).", "r²SCAN+rVV10 relaxation in a fixed cell, 2 runs (cell with vacuum): 48 s (16 atoms, 64 k-points, 7 steps) and 85 s (32 atoms, 20 k-points, 6 steps) on 16 vCPUs (AMD EPYC).", "r²SCAN+rVV10 single point, 3 runs: from 23 s (8 atoms, 714 k-points) to 68 s (32 atoms, 42 k-points, cell with vacuum) on 16 vCPUs (AMD EPYC), summing to 2.4 min.", "r²SCAN+rVV10 single point (4 atoms, 1,428 k-points): 55 s on 4 vCPUs (AMD EPYC).", "r²SCAN+rVV10 single point with band energies (32 atoms, 42 k-points, bands at 17 k-points, cell with vacuum): 1.8 min on 16 vCPUs (AMD EPYC).", "Together these used 3.3 vCPU-hours and 5 s of an H100.", "These runs were for 4 cuts of its faces together."]}}